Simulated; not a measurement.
{"fragment": "SiF3CH3", "formula": "SiCH3F3", "face": "W(110)", "about": "Part of a network of reactions for the thermal atomic layer deposition of W on itself. The slab was cut from the crystal at rev-vdW-DF2's lattice (a = 3.172 Å), and is 6.7 Å thick, with its lowest 50% of atoms held. In rev-vdW-DF2's tests of this slab with Cl, CO and an adatom, a finer k-mesh than the energies' moved an energy of adsorption by up to 0.04 eV (2.1%), a wider cell (where the site was the same) by 0.010 eV (0.5%), and more held layers by 0.02 eV (0.8%), where the percentages are of those energies' mean size.", "method": "Plane-wave PAW DFT. rev-vdW-DF2 made the structures and vibrations, from starts that learned potentials proposed, and r²SCAN+rVV10, optB88-vdW and RPBE are single points on those structures. optB88-vdW is close kin to rev-vdW-DF2, so their agreement shows little, and RPBE has no dispersion, so it binds large fragments too weakly. A star marks what is adsorbed. Each fragment is alone in its cell on a clean face, where a film that grows is crowded and rough. Energies are electronic, with no zero-point energy unless they say so. The slab is W64, with its lowest 32 atoms held, in a cell of 1.14 nm² by 27.5 Å, with a dipole correction. Its k-mesh is 3×3 for structures and 3×3 for energies, which are extrapolated from a Gaussian smearing of 0.2 eV. Each energy had a search for lower electronic states. rev-vdW-DF2's also tested for a magnet, and the other methods have spin only where it found one. Free molecules and solids were relaxed in rev-vdW-DF2 too, in cells and meshes of their own, and each method has one cutoff for them and the slab. Atoms count as bonded within 1.22 times the sum of their covalent radii plus 0.1 Å, and hollows of different stacking aren't told apart. Wavenumbers are with the slab held still, so by the reduced mass the stretch of a bond to one of its atoms is too low, by up to about half where that atom is much the lighter.", "search": "The learned potential PET-MAD relaxed 112 starts, which were made by bringing the free molecule down onto the face, so a form that lies behind a barrier isn't among them. It then tried 96 changes to the lowest. Another learned potential relaxed 144 more starts. DFT relaxed 5 of the proposed structures.", "known_errors": ["Against 9 binding energies of H, O and small molecules on Ru, Rh and Ir, derived from measurements, the mean absolute error was 0.33 eV (29% of the mean size) in rev-vdW-DF2, 0.49 (43%) in r²SCAN+rVV10, 0.33 (29%) in optB88-vdW and 0.29 (25%) in RPBE. In rev-vdW-DF2, all of them were too strong. RPBE's error is mostly that of NH₃ and two alkanes, which it binds too weakly or not at all. In rev-vdW-DF2, 7 differences between them of over 0.2 eV (0.61 on average) were 25% off, and 100% had the right sign. So rev-vdW-DF2 missed our pass mark (0.2 eV and 25%, with differences under 50% off and 85% right in sign). Trends between faces are barely tested. No measured case had a halogen, a precursor or a large ligand, or was on Mo or a compound.", "A random 75 early fragments were searched again, about three times as hard and from another seed. In rev-vdW-DF2 that found a state over 0.1 eV lower (3% of a mean formation energy) in 6 of them, by at most 0.8 eV. The larger ones among them had had about 50 to 65 starts on PET-MAD, where later ones have 112."], "adsorption_energy_eV": {"reaction": "SiF3CH3(g) → SiF3CH3*", "rev-vdW-DF2": -0.3, "r²SCAN+rVV10": -0.44, "optB88-vdW": -0.39, "RPBE": 0.21, "range": "0.65 eV, 194% of their mean size (0.14 eV without RPBE)", "signs": "differ, but only by RPBE's"}, "formation_energy_eV": {"reaction": "CH4(g) + SiH4(g) + 3 HF(g) → SiF3CH3* + 4 H2(g)", "rev-vdW-DF2": -4.17, "r²SCAN+rVV10": -4.56, "optB88-vdW": -4.41, "RPBE": -3.16, "range": "1.40 eV, 34% of their mean size (0.39 eV without RPBE)", "signs": "agree"}, "desorption": {"about": "Whole, by detailed balance with an ideal gas, assuming that every collision sticks with no barrier, on 15 sites a nm². It may react sooner. The adsorbate's atoms vibrate harmonically on a rigid slab, with imaginary modes and those under 50 cm⁻¹ raised to that, which understates the entropy of what is loosely bound.", "°C": [200, 300, 400], "rev-vdW-DF2_zero_point_change_on_adsorbing_eV": 0.0, "free_energy_of_adsorption_at_10_Pa_eV": {"rev-vdW-DF2": [0.82, 1.04, 1.26], "r²SCAN+rVV10": [0.69, 0.91, 1.13], "optB88-vdW": [0.74, 0.96, 1.18]}, "log10_rate_constant_per_s": {"rev-vdW-DF2": [12.7, 13.0, 13.3], "r²SCAN+rVV10": [11.3, 11.9, 12.3], "optB88-vdW": [11.7, 12.3, 12.6], "range": [1.4, 1.1, 1.0]}, "unbound_at_this_structure_or_too_weakly_bound_for_a_rate_in": ["RPBE"]}, "in_rev-vdW-DF2": {"bonded": "no bond to the slab", "bonds_to_the_slab_Å": "none, and the nearest contact is 2.88 Å", "own_bonds_Å": {"C1–H2": 1.1, "C1–H3": 1.1, "C1–H4": 1.1, "C1–Si5": 1.83, "Si5–F6": 1.6, "Si5–F7": 1.59, "Si5–F8": 1.6}, "bader_charge_e": -0.09, "bader_charges_e": {"C1": -0.79, "H2": 0.05, "H3": 0.04, "H4": 0.05, "Si5": 3.17, "F6": -0.88, "F7": -0.84, "F8": -0.88}, "work_function_eV": {"clean": 5.02, "with_it": 4.67}, "largest_move_of_a_slab_atom_Å": 0.02, "wavenumbers_cm-1": "6i 19 36 39 55 58 127 209 211 296 315 356 664 763 766 852 891 932 1262 1389 1395 2931 3007 3036", "structure_Å": "C1 0.00 0.00 4.01; H2 0.58 -0.68 4.66; H3 0.52 0.07 3.04; H4 -0.02 1.00 4.47; Si5 -1.70 -0.63 3.78; F6 -2.61 0.36 2.90; F7 -2.47 -0.80 5.17; F8 -1.75 -2.06 3.06"}, "run_times": ["a search for a fragment's poses with the learned potential PET-MAD (72 atoms): 504 s on 16 vCPUs (Intel Xeon).", "relaxations with a learned potential, and not DFT (72 atoms): 21 s on one shared H100.", "rev-vdW-DF2 relaxation of a slab, 6 runs (64 to 72 atoms): 78 to 1,069 s each on 16 vCPUs (AMD EPYC, Intel Xeon).", "rev-vdW-DF2 single point on a slab, with a search for lower electronic states, 3 runs (64 to 72 atoms): 57 to 377 s each on 16 vCPUs (AMD EPYC, Intel Xeon).", "r²SCAN+rVV10 single point on a slab, with a search for lower electronic states, 2 runs (64 to 72 atoms): 232 to 533 s each on 16 vCPUs (Intel Xeon).", "optB88-vdW single point on a slab, with a search for lower electronic states, 2 runs (64 to 72 atoms): 48 to 59 s each on 16 vCPUs (AMD EPYC).", "RPBE single point on a slab, with a search for lower electronic states, 2 runs (64 to 72 atoms): 58 to 187 s each on 16 vCPUs (Intel Xeon).", "rev-vdW-DF2 force constants of an adsorbate by finite differences in the DFT code, 2 runs (72 atoms): 905 to 1,084 s each on 16 vCPUs (AMD EPYC)."]}